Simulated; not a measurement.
{"formula": "VO", "space_group": "Pmmn", "property": "relaxed structure and ground state", "method": {"name": "vdW-DF2", "program": "VASP 6.6.1", "in_general": "The crystal is relaxed with density functional theory in VASP, a plane-wave PAW code, using vdW-DF2, a nonlocal van der Waals functional, with spin. DFT starts from a learned potential's guess (PET-MAD or PET-OMat) where that lies near the starting structure, and from the starting structure too where the guess goes far. A few collinear magnetic orders are tried wherever a moment survives, and the relaxation keeps the starting symmetry unless such an order lowers it. All this is at 0 K, for perfectly ordered crystals, without zero-point energy, spin–orbit coupling or a Hubbard U. VASP gives the energies, forces and stresses, and our own optimiser moves the atoms and the cell, with the stress corrected for the finite cutoff.", "caveats": ["This functional's exchange is a GGA's, which makes a magnetic insulator's gap far too narrow, or closes it. In our test rev-vdW-DF2 gave NiCl₂ 1.0 eV, where HSE06 gave 4.2.", "Real VO has many of both its V and its O sites empty. This is the ideal structure, with none empty."]}, "notes": ["This functional's exchange is a GGA's, which makes a magnetic insulator's gap far too narrow, or closes it. In our test rev-vdW-DF2 gave NiCl₂ 1.0 eV, where HSE06 gave 4.2."], "structure": {"origin_choice": 2, "cell": {"a": 3.237, "b": 4.319, "c": 2.96}, "sites": [["V", "2a", 0.25, 0.25, 0.1973], ["O", "2b", 0.25, 0.75, 0.294]], "relaxed_in": "vdW-DF2", "starting_structure": "a calculated one from the Materials Project", "before_relaxation": {"space_group": "Fm-3m", "cell": {"a": 4.419}, "sites": [["V", "4a", 0, 0, 0], ["O", "4b", 0.5, 0.5, 0.5]]}}, "values": {"volume_Å3_per_atom": 10.35, "density_g_per_cm3": 5.37, "formation_energy_eV_per_atom": -1.983, "band_gap_eV": 0.85, "least_direct_gap_eV": 1.06, "magnetic_order": "antiferromagnetic", "net_spin_moment_μB_per_formula_unit": 0.0, "largest_atomic_spin_moment_μB": 1.92}, "notes_on_the_results": {"notes": ["Relaxed VO: space group Pmmn, 4 atoms in the primitive cell, 10.35 Å³ per atom, 5.37 g/cm³", "The crystal began in space group Fm-3m with 2 atoms in the primitive cell, and lost some of that symmetry.", "Neighbours: V has 6 O (4 at 2.18 and 2 at 2.21 Å) [VO₆ octahedron, angles 85 to 96°]. O has 6 V (4 at 2.18 and 2 at 2.21 Å). The shortest V–V distance is 2.94 Å.", "Formation energy: −1.983 eV per atom, from bcc V (space group Im-3m) and O₂ molecules.", "Magnetism: antiferromagnetic, with no net moment. Spins are opposed in all of the V–V pairs at 2.94 Å and in all at 2.96 Å. The spins form (001) layers 1.2 to 1.8 Å apart, two up and two down. In the usual cubic axes of the undistorted crystal, they are (110) layers. The pairs that O bridges at over 140° are V–O–V at 4.32 Å (165°), all parallel; and V–O–V at 4.39 Å (179°), all opposed. The moments within atomic spheres, whose radii are about 0.4 of each atom's shortest bond and so grow with it, are V ±1.92 μB.", "This is the lowest state found from 17 collinear starts. On the structure relaxed from parallel spins, rougher runs with fewer k-points give the states these energies in meV per V, by the share of V–V pairs that are opposed: 2/3 at 3.12 Å and 1/3 at 4.41 Å, −372; 2/3 at 3.12 Å and none at 4.41 Å, −332; 7/12 at 3.12 Å and half at 4.41 Å, −319; this order (half at 3.12 Å and 2/3 at 4.41 Å), −302; half at 3.12 Å and all at 4.41 Å, −283; parallel, 0. With each relaxed and with the full k-points, this state lies 438 meV per V below parallel spins. The order that is lowest in the list was relaxed too, and ended clearly higher. The list leaves out further states, from −204 up. In the list, the states at −332 and 0 are metals.", "Band gap (vdW-DF2): 0.85 eV, indirect. The least direct gap is 1.06 eV. That is in the zone of the magnetic cell, which is twice as large as the crystal's primitive cell and folds its bands."]}, "run_times": {"this_calculation": ["The learned potential PET-OMat, first guess at the structure, which DFT may not use (2 atoms): 6 s on 4 vCPUs (AMD EPYC).", "VASP, vdW-DF2 single point, 25 runs: from 13 s (2 atoms, 9×9×9 k-mesh, spin-polarised, light settings) to 98 s (8 atoms, 216 k-points, spin-polarised, light settings) on 16 vCPUs, summing to 16 min.", "The learned potential PET-OMat, finite-difference Hessian to precondition DFT's relaxation, 10 runs: from 7 s (2 atoms) to 12 s (4 atoms) on 4 vCPUs (AMD EPYC), summing to 1.7 min.", "VASP, vdW-DF2 relaxation, 10 runs (spin-polarised): from 57 s (2 atoms, 2,000 k-points, 3 steps) to 6.4 min (8 atoms, 120 k-points, 6 steps) on 16 vCPUs, summing to 29 min.", "VASP, vdW-DF2 single point with band energies (8 atoms, 240 k-points, bands at 293 k-points, spin-polarised): 4.5 min on 16 vCPUs (Intel Xeon).", "Together these used 13 vCPU-hours."]}}